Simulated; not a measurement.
{"formula": "Na2FeSnS4", "space_group": "I-4", "property": "effective masses", "method": {"name": "r²SCAN+rVV10 without spin–orbit coupling or phonons, as the bare bands' conductivity masses, averaged over each edge's carriers at 300 K", "program": "The DFT code and BoltzTraP2 26.3.1"}, "notes": ["A carrier's mass is the harmonic mean over directions.", "The distance to the next band is the least at one k-point, among the states within 0.1 eV of the edge.", "A density-of-states mass is that of one band with both spins which would hold as many carriers.", "The moments are held in their order, which a real crystal may have lost at 300 K. Another order, even of nearly the same energy, can halve or double a heavy mass.", "Coordinates of k are in the reciprocal axes of the conventional cell.", "The remaining notes are on the crystal's structure and ground state.", "Without a U, the gap in r²SCAN+rVV10 of a compound with moments on an open d shell can be several times too narrow.", "r²SCAN+rVV10 can choose the wrong magnetic order, or give one to a crystal that really has none."], "caution": "Some of these results are doubtful; see the notes after them.", "structure": {"cell": {"a": 6.402, "c": 9.46}, "sites": [["Na", "2a", 0, 0, 0], ["Na", "2c", 0, 0.5, 0.25], ["Fe", "2b", 0, 0, 0.5], ["Sn", "2d", 0, 0.5, 0.75], ["S", "8g", 0.198, 0.2459, 0.617]], "relaxed_in": "r²SCAN+rVV10", "starting_structure": "a calculated one from the Alexandria database"}, "values": {"electron_mass_mₑ": 5.8, "electron_masses_by_direction_mₑ": {"in the ab plane": 6.1, "along c": 5.3}, "electron_density_of_states_mass_mₑ": 5.1, "effective_density_of_conduction_states_at_300_K_per_cm3": 2.9e+20, "conduction_bottom_at": "zone-boundary point k = (0, 0, 1)", "distance_to_the_next_conduction_band_of_its_spin_eV": 0.12, "distance_to_the_conduction_bottom_of_the_other_spin_eV": 0.3, "hole_mass_mₑ": 2.2, "hole_masses_by_direction_mₑ": {"in the ab plane": 2.1, "along c": 2.2}, "hole_density_of_states_mass_mₑ": 4.0, "effective_density_of_valence_states_at_300_K_per_cm3": 2e+20, "valence_top_at": "near k = (0.27, 0.32, 0)", "distance_to_the_next_valence_band_of_its_spin_eV": 1.99, "distance_to_the_valence_top_of_the_other_spin_eV": 0.76}, "ground_state": {"method": "r²SCAN+rVV10", "program": "dft", "energy_above_hull_meV_per_atom": 58, "magnetic_order": "ferromagnetic"}, "notes_on_the_results": {"notes": ["HSE06 puts the conduction bottom at Γ, so the electrons' masses may differ from these.", "The gap of these bands, 0.70 eV, is well under HSE06's, 2.43, but HSE06 can overstate the gaps of such compounds, so either may be the nearer."], "on_the_method": {"known_error": "We have no test on magnets or on bands as narrow as its electrons', whose masses depend strongly on the functional, and whose real carriers often hop as small polarons."}}, "run_times": {"this_property": ["r²SCAN+rVV10 single point with band energies, 6 runs (8 atoms, 256 k-points, spin-polarised): from 11 s (bands at 1 k-point) to 38 s (bands at 320 k-points) on 16 vCPUs, summing to 2.2 min.", "BoltzTraP2, band interpolation and Boltzmann transport (8 atoms, 5 bands, 544 irreducible k-points): 9 s on 4 vCPUs (AMD EPYC).", "Together these used 36 vCPU-minutes."]}}